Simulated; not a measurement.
{"series": "Core levels of the products of the adsorption of water and the alcohols, ROH, on bare bixbyite Y₂O₃(111)", "what_changes": "the group R", "about": "These values are gathered from the members' own records, and the series may have further members that aren't given here. A pair of members is compared in the methods that have both. The methods disagree on it if two put it in opposite orders, each by more than any stated margin, and it's otherwise too close to tell if one is within that margin. Signs are counted likewise. A percentage is null where the mean size is within the margin. Agreement between methods doesn't show that they're right.", "quantities": [{"quantity": "O 1s binding energy from the clean face's vacuum level, in eV", "methods_and_checks": ["Plane-wave PAW DFT in VASP 6.6.1, as the difference of total energies with and without a core hole, corrected on a surface for the hole's periodic images. Each functional takes the same structure, which r²SCAN+rVV10 in our DFT code relaxed, mostly from a learned potential's proposal. Each element's binding energies are tied to one measured line, so the functionals' agreement on their size shows little, and it's their changes between members that test them. The runs have a frozen core, and on our test molecules r²SCAN's 2p shifts of Al, Si, P and S were on average 6 to 7% larger than all-electron PySCF's, by up to 0.6 eV, and some metals' were off by as large a share or more. A small shift whose initial- and final-state parts nearly cancel can be off by a larger one. A member with unlike atoms of an element gives the sort that its note names. Unless the quantity names an element, that atom can be of another element from one member to the next, as the one that binds comes first. Outside metals each face has its own zero, its vacuum level, so a change of binding energy between faces includes that of their potentials, and spectra wouldn't show it as it stands. Members can differ in their site and coverage, and their own records have the known errors."], "members": [{"member": "MeOH", "note": "1s of O in CH3O, bonded to C, and to 2 Y of the surface; its sort is unchecked against measurements", "r²SCAN": 535.61, "HSE06": 535.56, "PBEsol": 535.73}, {"member": "EtOH", "note": "1s of O in C2H5O, bonded to C, and to 2 Y of the surface; its sort is unchecked against measurements", "r²SCAN": 535.45, "HSE06": 535.41, "PBEsol": 535.59}], "agreement": {"margin": 0.1, "all methods": {"on_each_member's_sign": {"agree": 2, "disagree": 0}, "on_each_pair's_order": {"agree": 1, "disagree": 0}}, "HSE06 against r²SCAN": {"on_each_member's_sign": {"agree": 2, "disagree": 0}, "on_each_pair's_order": {"agree": 1, "disagree": 0}, "mean_difference": -0.045, "mean_absolute_difference_as_percent_of_the_mean_size": 0.0, "mean_absolute_difference_in_changes_between_members_as_percent_of_their_mean_size": 6.2}, "PBEsol against r²SCAN": {"on_each_member's_sign": {"agree": 2, "disagree": 0}, "on_each_pair's_order": {"agree": 1, "disagree": 0}, "mean_difference": 0.13, "mean_absolute_difference_as_percent_of_the_mean_size": 0.0, "mean_absolute_difference_in_changes_between_members_as_percent_of_their_mean_size": 12.5}}}, {"quantity": "shift of the named atom's line from the free molecule's, in eV", "methods_and_checks": ["Plane-wave PAW DFT in VASP 6.6.1, as the difference of total energies with and without a core hole, corrected on a surface for the hole's periodic images. Each functional takes the same structure, which r²SCAN+rVV10 in our DFT code relaxed, mostly from a learned potential's proposal. Each element's binding energies are tied to one measured line, so the functionals' agreement on their size shows little, and it's their changes between members that test them. The runs have a frozen core, and on our test molecules r²SCAN's 2p shifts of Al, Si, P and S were on average 6 to 7% larger than all-electron PySCF's, by up to 0.6 eV, and some metals' were off by as large a share or more. A small shift whose initial- and final-state parts nearly cancel can be off by a larger one. A member with unlike atoms of an element gives the sort that its note names. Unless the quantity names an element, that atom can be of another element from one member to the next, as the one that binds comes first. Outside metals each face has its own zero, its vacuum level, so a change of binding energy between faces includes that of their potentials, and spectra wouldn't show it as it stands. Members can differ in their site and coverage, and their own records have the known errors."], "members": [{"member": "MeOH", "note": "1s of O in CH3O, bonded to C, and to 2 Y of the surface; counted from free MeOH's O bonded to H and C; its sort is unchecked against measurements", "r²SCAN": -3.49, "HSE06": -3.54, "PBEsol": -3.45}, {"member": "EtOH", "note": "1s of O in C2H5O, bonded to C, and to 2 Y of the surface; counted from free EtOH's O bonded to H and C; its sort is unchecked against measurements", "r²SCAN": -3.31, "HSE06": -3.35, "PBEsol": -3.24}], "agreement": {"margin": 0.1, "all methods": {"on_each_member's_sign": {"agree": 2, "disagree": 0}, "on_each_pair's_order": {"agree": 1, "disagree": 0}}, "HSE06 against r²SCAN": {"on_each_member's_sign": {"agree": 2, "disagree": 0}, "on_each_pair's_order": {"agree": 1, "disagree": 0}, "mean_difference": -0.045, "mean_absolute_difference_as_percent_of_the_mean_size": 1.3, "mean_absolute_difference_in_changes_between_members_as_percent_of_their_mean_size": 5.6}, "PBEsol against r²SCAN": {"on_each_member's_sign": {"agree": 2, "disagree": 0}, "on_each_pair's_order": {"agree": 1, "disagree": 0}, "mean_difference": 0.055, "mean_absolute_difference_as_percent_of_the_mean_size": 1.6, "mean_absolute_difference_in_changes_between_members_as_percent_of_their_mean_size": 16.7}}}, {"quantity": "C 1s binding energy from the clean face's vacuum level, in eV", "methods_and_checks": ["Plane-wave PAW DFT in VASP 6.6.1, as the difference of total energies with and without a core hole, corrected on a surface for the hole's periodic images. Each functional takes the same structure, which r²SCAN+rVV10 in our DFT code relaxed, mostly from a learned potential's proposal. Each element's binding energies are tied to one measured line, so the functionals' agreement on their size shows little, and it's their changes between members that test them. The runs have a frozen core, and on our test molecules r²SCAN's 2p shifts of Al, Si, P and S were on average 6 to 7% larger than all-electron PySCF's, by up to 0.6 eV, and some metals' were off by as large a share or more. A small shift whose initial- and final-state parts nearly cancel can be off by a larger one. A member with unlike atoms of an element gives the sort that its note names. Unless the quantity names an element, that atom can be of another element from one member to the next, as the one that binds comes first. Outside metals each face has its own zero, its vacuum level, so a change of binding energy between faces includes that of their potentials, and spectra wouldn't show it as it stands. Members can differ in their site and coverage, and their own records have the known errors."], "members": [{"member": "MeOH", "note": "1s of C in CH3O, bonded to 3 H and O; its sort is unchecked against measurements", "r²SCAN": 291.29, "HSE06": 291.32, "PBEsol": 291.2}, {"member": "EtOH", "note": "1s of C in C2H5O, bonded to 2 H, O and C; its sort is unchecked against measurements", "r²SCAN": 291.27, "HSE06": 291.31, "PBEsol": 291.24}], "agreement": {"margin": 0.1, "all methods": {"on_each_member's_sign": {"agree": 2, "disagree": 0}, "on_each_pair's_order": {"agree": 0, "disagree": 0, "too_close_to_tell": 1}}, "HSE06 against r²SCAN": {"on_each_member's_sign": {"agree": 2, "disagree": 0}, "on_each_pair's_order": {"agree": 0, "disagree": 0, "too_close_to_tell": 1}, "mean_difference": 0.035, "mean_absolute_difference_as_percent_of_the_mean_size": 0.0, "mean_absolute_difference_in_changes_between_members_as_percent_of_their_mean_size": null}, "PBEsol against r²SCAN": {"on_each_member's_sign": {"agree": 2, "disagree": 0}, "on_each_pair's_order": {"agree": 0, "disagree": 0, "too_close_to_tell": 1}, "mean_difference": -0.06, "mean_absolute_difference_as_percent_of_the_mean_size": 0.0, "mean_absolute_difference_in_changes_between_members_as_percent_of_their_mean_size": null}}}, {"quantity": "shift from the substrate's own line, of a surface atom that the species has changed, in eV", "methods_and_checks": ["Plane-wave PAW DFT in VASP 6.6.1, as the difference of total energies with and without a core hole, corrected on a surface for the hole's periodic images. Each functional takes the same structure, which r²SCAN+rVV10 in our DFT code relaxed, mostly from a learned potential's proposal. Each element's binding energies are tied to one measured line, so the functionals' agreement on their size shows little, and it's their changes between members that test them. The runs have a frozen core, and on our test molecules r²SCAN's 2p shifts of Al, Si, P and S were on average 6 to 7% larger than all-electron PySCF's, by up to 0.6 eV, and some metals' were off by as large a share or more. A small shift whose initial- and final-state parts nearly cancel can be off by a larger one. A member with unlike atoms of an element gives the sort that its note names. Unless the quantity names an element, that atom can be of another element from one member to the next, as the one that binds comes first. Outside metals each face has its own zero, its vacuum level, so a change of binding energy between faces includes that of their potentials, and spectra wouldn't show it as it stands. Members can differ in their site and coverage, and their own records have the known errors."], "members": [{"member": "MeOH", "note": "3d5/2 of surface Y bonded to 5 O, and to O of the species; its sort is unchecked against measurements", "r²SCAN": 0.3, "HSE06": 0.31, "PBEsol": 0.28}, {"member": "EtOH", "note": "3d5/2 of surface Y bonded to 5 O, and to O of the species; its sort is unchecked against measurements", "r²SCAN": 0.3, "HSE06": 0.32, "PBEsol": 0.29}], "agreement": {"margin": 0.1, "all methods": {"on_each_member's_sign": {"agree": 2, "disagree": 0}, "on_each_pair's_order": {"agree": 0, "disagree": 0, "too_close_to_tell": 1}}, "HSE06 against r²SCAN": {"on_each_member's_sign": {"agree": 2, "disagree": 0}, "on_each_pair's_order": {"agree": 0, "disagree": 0, "too_close_to_tell": 1}, "mean_difference": 0.015, "mean_absolute_difference_as_percent_of_the_mean_size": 5.0, "mean_absolute_difference_in_changes_between_members_as_percent_of_their_mean_size": null}, "PBEsol against r²SCAN": {"on_each_member's_sign": {"agree": 2, "disagree": 0}, "on_each_pair's_order": {"agree": 0, "disagree": 0, "too_close_to_tell": 1}, "mean_difference": -0.015, "mean_absolute_difference_as_percent_of_the_mean_size": 5.0, "mean_absolute_difference_in_changes_between_members_as_percent_of_their_mean_size": null}}}]}